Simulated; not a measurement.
{"formula": "Fe3O4", "space_group": "Fd-3m", "property": "the optical frequencies, with the atoms that move in each", "method": {"name": "lattice dynamics at Γ, starting from the crystal as relaxed in r²SCAN+rVV10", "program": "our DFT code", "run_in": "r²SCAN+rVV10", "as_run": ["Our DFT code calculated the vibrations at Γ from displacements in r²SCAN+rVV10, for the relaxed crystal, in its magnetic order."], "in_general": "The harmonic frequencies at the zone centre of the primitive cell are calculated in the ground state's own method and magnetic order, for a metal or an insulator. They leave out the longitudinal shift, anharmonicity and the rest of the zone, so they can't show that a crystal is stable. Against 15 or more crystals' measurements, r²SCAN's and HSE06's highest frequency was typically 2 or 3% off, more if soft. Our DFT code gives the force constants, or VASP the forces on displaced atoms, from which our own scripts take them. The scripts impose the crystal's symmetry and the acoustic sum rule, and find the modes.", "caveats": ["The ground state's runs didn't search the filling of the open d or f shell, so a state of lower energy, perhaps with a gap, may have been missed."]}, "notes": ["Our DFT code calculated the vibrations at Γ from displacements in r²SCAN+rVV10, for the relaxed crystal, in its magnetic order."], "values": {"lowest_optical_vibration_at_Γ_in_cm⁻¹": 127, "highest_vibration_at_Γ_without_the_longitudinal_shift_in_cm⁻¹": 669}, "structure": {"origin_choice": 2, "cell": {"a": 8.332}, "sites": [["Fe", "8a", 0.125, 0.125, 0.125], ["Fe", "16d", 0.5, 0.5, 0.5], ["O", "32e", 0.2547, 0.2547, 0.2547]], "relaxed_in": "r²SCAN+rVV10", "starting_structure": "a measured one from the Crystallography Open Database"}, "notes_on_the_results": {"notes": ["Optical vibrations at Γ in cm⁻¹, each with the element that has the largest share of its kinetic energy: 127 (×2, 100% O), 147 (×3, 89% Fe), 173 (×3, 86% Fe), 202 (×3, 73% Fe), 202 (×2, 98% Fe), 294 (×3, 100% O), 300 (97% Fe), 348 (×3, 96% Fe), 353 (×3, 69% O), 378 (×3, 89% O), 435 (×3, 84% O), 457 (×2, 98% O), 495 (×3, 88% O), 581 (×3, 86% O), 666 (100% O), 669 (97% O).", "Each element's frequency in cm⁻¹, if one of its atoms moved in every primitive cell, all in step, with the other atoms held, as a root mean square over sites and directions: Fe 263 and O 423. The root mean square of all the frequencies at Γ, with the three acoustic ones as zero, is 363 cm⁻¹."]}, "run_times": {"this_calculation": ["Our DFT code, r²SCAN+rVV10 finite-difference Γ-point phonons with their ground state (14 atoms, 9×9×9 k-mesh, spin-polarised): 6.1 min on 16 vCPUs (AMD EPYC)."]}}